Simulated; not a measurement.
{"formula": "TlTcBr6", "space_group": "C2/m", "property": "magnetocrystalline anisotropy and orbital moments", "method": {"name": "r²SCAN with spin–orbit coupling, in the projected form, by second variation", "program": "dft", "known_error": "On insulators with first-row d³ or high-spin d⁵ ions in our tests, it missed the measured anisotropy by up to 0.35 meV per magnetic atom. On eight of those in the DFT code, second variation missed by up to 0.13 meV, which was half of that crystal's measured value, and gave the wrong sign for one with a tiny anisotropy. r²SCAN has no unique form for spins that can tilt. On 60 random magnets with small cells, in the DFT code but with older PAW data and coarser k-meshes, the spin–orbit part in its multicollinear form, which we trust less, differed from the projected form's by a median of 21%, and had the other sign for 6. In the projected form, second variation came within 10% of self-consistent runs for 56 of the 58 of those that had both."}, "notes": ["These values belong to the calculated collinear order, which may well not be the real one, and another order would have others.", "With so heavy an element, second variation can be a third off a self-consistent result.", "With 4d and 5d ions we have set three insulators against measurements, whose sizes are uncertain by a factor of two or three. For SrRu₂O₆ and NaOsO₃ r²SCAN gave the measured easy axis, but a smaller size, by up to about five times, or fifteen with canting left out. For (NH₄)₂ReF₆, with rubidium standing in for its ammonium, it gave about twice the size that a powder's susceptibility suggests, and the other sign.", "The anisotropy is for 0 K, and includes the dipolar energy. We haven't tested the orbital moments against measurements.", "An element's sites are numbered as they come in the structure.", "The remaining notes are on the crystal's structure and ground state.", "Without a U, the gap in r²SCAN+rVV10 of a compound with moments on an open d shell can be several times too narrow.", "r²SCAN+rVV10 can choose the wrong magnetic order, or give one to a crystal that really has none."], "structure": {"cell": {"a": 6.849, "b": 11.042, "c": 6.743, "beta": 108.66}, "sites": [["Tl", "2a", 0, 0, 0], ["Tc", "2d", 0, 0.5, 0.5], ["Br", "4i", 0.2685, 0, 0.7209], ["Br", "8j", 0.2163, 0.3379, 0.728]], "relaxed_in": "r²SCAN+rVV10", "starting_structure": "a calculated one from the Alexandria database"}, "values": {"anisotropy_constant_MJ_per_m3": 0.22, "anisotropy_energy_meV_per_magnetic_atom": 0.33, "easy_axis": "b", "hard_axis": "[−0.94 0 1]", "direction_is_clear_of_the_known_error": false, "orbital_moments_μB": {"spins along b": {"Tc": 0.027, "Br1": 0.004, "Br2": 0.002}, "spins along [101]": {"Tc": 0.034, "Br1": 0.004, "Br2": 0.002}}}, "ground_state": {"method": "r²SCAN+rVV10", "program": "dft", "energy_above_hull_meV_per_atom": 59, "magnetic_order": "antiferromagnetic"}, "notes_on_the_results": {"notes": ["In the calculated order, spins are opposed in all of the Tc–Tc pairs at 6.50 Å and in all at 6.74 Å. The real crystal's pattern can be another.", "Spin–orbit coupling is added to the collinear state by second variation. In r²SCAN the spin moments within atomic spheres are Tc ±1.84, Br1 ±0.06, Br2 ±0.03 μB. Without spin–orbit coupling, and on a rough k-mesh, the gap is about 0.4 eV.", "The easiest direction comes out as b. Spins along [101] cost 0.333 meV per magnetic atom more, and along [−0.94 0 1], the hardest, 3.126. The barrier between the first two is K = 0.221 MJ/m³, to within about 0.015 from the k-points and their smearing. In our tests on insulators semilocal functionals have missed by as much as this K, so which direction is easiest is in some doubt.", "In meV per magnetic atom, the energy along [101] less that along b is made of +0.335 from spin–orbit coupling in second variation and −0.002 from the dipolar fields between the atoms (without a sample's shape). Half the change in each element's spin–orbit energy is Tl +0.107, Tc +0.034, Br +0.196. That splits what two elements cause together equally between them, and would add up to the first part if second order were exact.", "Orbital moments are means over a site's atoms, projected on orthogonalised (Löwdin) atomic orbitals, in second variation, and positive where parallel to the atom's spin.", "The dipolar part is summed over the spin density of the run without spin–orbit coupling. It leaves out each atom's field on itself, taking an atom to be all the points that lie nearest to it.", "In its projected form, r²SCAN sees the spin density only along the direction that is being tested, so a tilt of the spins away from that direction has no exchange field.", "The finest k-mesh has 288 points, with a smearing of 0.05 eV. The directions are compared by their free energies at that smearing. The PAW data and the cutoff, of 528 eV, are the defaults of the DFT code."]}, "run_times": {"this_property": ["r²SCAN single point (16 atoms, 36 k-points, spin-polarised): 20 s on 4 vCPUs (Intel Xeon).", "NumPy and SciPy, dipolar sum over the spin density: 11 s on 4 vCPUs (Intel Xeon).", "r²SCAN single point with force-theorem magnetic anisotropy, continued from the converged state (16 atoms, 36 k-points, 288-point k-mesh for the non-self-consistent bands, spin-polarised): 3.2 min on 4 vCPUs (Intel Xeon).", "Together these used 15 vCPU-minutes."]}}